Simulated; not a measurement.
{"formula": "FeSe2", "space_group": "Pnnm", "property": "surface energy and band edges", "of": {"face": "(1 0 1)", "termination": "Se, with Fe at 0.61 Å beneath it as cut"}, "method": {"name": "r²SCAN on a slab, with HSE06 for the band edges that are marked so", "program": "dft", "known_error": "In our tests on ten faces, ionisation energies were on average 0.4 eV off in HSE06 and 0.8 in r²SCAN, and up to 1.1 and 1.7 too low (MgO), and seven faces' affinities 0.3 and 0.4 eV off on average, and up to 0.9 and 1.2; the surface energy is untested."}, "notes": ["The slab has no spin, so any moment that Fe would take up at the face is left out.", "The cut breaks 11.6 Fe–Se (2.38 Å) bonds per nm², for the two new faces together.", "The slab is bare and stoichiometric. A learned potential (PET-OMat) chose its cut and starting positions, from which r²SCAN relaxed it, with its middle held. A reconstruction may have been missed."], "caution": "Some of these results are doubtful; see the notes after them.", "structure": {"cell": {"a": 4.783, "b": 5.759, "c": 3.583}, "sites": [["Fe", "2a", 0, 0, 0], ["Se", "4g", 0.2133, 0.3697, 0]], "relaxed_in": "r²SCAN", "starting_structure": "a measured one from the Crystallography Open Database", "slab": {"atoms": 42, "thickness_A": 20.1, "surface_cell": {"a": 5.76, "b": 5.98, "gamma": 90.0}}}, "values": {"surface_energy_J_per_m2": 0.8, "ionisation_energy_eV": 4.97, "electron_affinity_eV": 4.18, "ionisation_energy_hse06_eV": 5.36, "electron_affinity_hse06_eV": 3.77, "gap_at_face_eV": 0.79, "tensile_surface_stress_averaged_over_directions_N_per_m": 0.3, "outer_atoms_move_out_from_slab_middle_A": {"Se": -0.07}}, "ground_state": {"method": "r²SCAN", "program": "dft", "energy_above_hull_meV_per_atom": 21, "magnetic_order": "none"}, "notes_on_the_results": {"notes": ["The band edges in HSE06 rest on its gap for the crystal, of 1.59 eV. If this gap lies between the filled and the empty d levels of Fe, HSE06 may overstate it, since in pyrite it sets such levels over 1 eV farther apart than GW does (Zhang and Jiang, 2021, Front. Chem. 9, 747972).", "The remaining notes are on the crystal's structure and ground state.", "At its size, the gap in r²SCAN is typically 20 to 40% too narrow, by our tests, and can be under half the real one."]}, "run_times": {"this_property": ["The learned potential PET-OMat, first guess at the structure, which DFT may not use (6 atoms): 8 s on 4 vCPUs (AMD EPYC).", "The learned potential PET-OMat, screening and relaxations of candidate slabs, 4 runs (at most 128 atoms): from 17 s (1 face) to 3.2 min (13 faces) on 16 vCPUs, summing to 4.5 min.", "r²SCAN relaxation in a fixed cell, 7 runs (cell with vacuum): from 18 s (42 atoms, 16 k-points, 2 steps) to 81 s (30 atoms, 77 k-points, 5 steps) on 16 vCPUs (AMD EPYC), summing to 4.0 min.", "r²SCAN single point, 5 runs: from 12 s (6 atoms, 2,240 k-points) to 83 s (30 atoms, 160 k-points, cell with vacuum) on 16 vCPUs (AMD EPYC), summing to 3.5 min.", "r²SCAN single point, 7 runs: from 10 s (6 atoms, 288 k-points) to 93 s (24 atoms, 48 k-points, cell with vacuum) on 4 vCPUs (AMD EPYC), summing to 4.1 min.", "r²SCAN single point with band energies, 2 runs (cell with vacuum): 45 s (42 atoms, 25 k-points, bands at 28 k-points) and 55 s (24 atoms, 48 k-points, bands at 37 k-points) on 16 vCPUs (AMD EPYC).", "r²SCAN single point with band energies, 2 runs (6 atoms, bands at 1 k-point): 8 s (192 k-points) and 10 s (250 k-points) on 4 vCPUs (AMD EPYC).", "HSE06 single point with band energies (6 atoms, 192 k-points, bands at 8 k-points): 26 s on 16 vCPUs (AMD EPYC).", "HSE06 single point, 3 runs (cell with vacuum): from 4.3 min (18 atoms, 20 k-points) to 14 min (18 atoms, 24 k-points) on 16 vCPUs (AMD EPYC), summing to 27 min.", "Together these used 11 vCPU-hours.", "These runs were for 3 cuts of its faces together."]}}